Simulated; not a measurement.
{"formula": "InW2O2F6", "space_group": "Cm", "property": "plasma frequency and Fermi velocity", "method": {"name": "r²SCAN+U (U = 3 eV on W)", "program": "The DFT code and BoltzTraP2 26.3.1", "known_error": "In our tests on 28 metals, its plasma frequencies missed the measured ones by 13% in the median and were mostly too high, most of all in the magnets Fe and FeSn, at 1.7 and 2.6 times the measured."}, "notes": ["BoltzTraP2 interpolated the bands from 1009 irreducible k-points. The sums over the Fermi surface are at 300 K, without spin–orbit coupling. The plasma frequency is Drude's, unscreened. All electrons are taken to have one mean free path λ, which isn't calculated. Correlations that make electrons heavier are left out.", "These figures depend on the U, and this method can leave a real Mott insulator metallic.", "These are the figures of the magnetic order that is given, and can change much with that order.", "The remaining notes are on the crystal's structure and ground state.", "The magnetic orders were compared without spin–orbit coupling, which is strong on W, and can change which is lowest.", "r²SCAN+U can choose the wrong magnetic order, or give one to a crystal that really has none."], "caution": "Some of these results are doubtful; see the notes after them.", "values": {"plasma_frequency_eV": 2.6, "rms_fermi_velocity_1e5_m_per_s": 7.8, "resistivity_times_mean_free_path_1e-16_ohm_m2": 57.1, "lowest_plasma_frequency_eV": 0.02, "highest_plasma_frequency_eV": 4.5, "resistivity_times_mean_free_path_along_best_axis_1e-16_ohm_m2": 19.0, "resistivity_times_mean_free_path_along_worst_axis_1e-16_ohm_m2": null, "spin_polarisation_of_current_percent": 100}, "structure": {"cell": {"a": 9.303, "b": 3.765, "c": 10.322, "beta": 112.93}, "sites": [["In", "2a", 0, 0, 0], ["W", "2a", 0.4464, 0, 0.3138], ["W", "2a", 0.4658, 0, 0.6463], ["O", "2a", 0.9474, 0, 0.3175], ["O", "2a", 0.9686, 0, 0.6322], ["F", "2a", 0.2856, 0, 0.1205], ["F", "2a", 0.312, 0, 0.435], ["F", "2a", 0.3215, 0, 0.7359], ["F", "2a", 0.5871, 0, 0.2119], ["F", "2a", 0.6009, 0, 0.5242], ["F", "2a", 0.6159, 0, 0.8399]], "relaxed_in": "r²SCAN+U (U = 3 eV on W)", "starting_structure": "a calculated one from the Open Quantum Materials Database"}, "ground_state": {"method": "r²SCAN+U", "program": "dft", "energy_above_hull_meV_per_atom": 102, "magnetic_order": "ferromagnetic", "kind_of_order_is_decided_in_this_method": false}, "notes_on_the_results": {"notes": ["The plasma frequency is 4.50 eV along b, 0.09 along a and 0.02 normal to the ab plane, with a root mean square of 2.60.", "The resistivity times λ is 19.0 × 10⁻¹⁶ Ω m² along b, 47000 along a and over 100000 normal to the ab plane, with a harmonic mean of 57.1. A product of over 999 isn't given as a value, since it is only rough, and the k-mesh's noise can make it far too low.", "The mean plasma frequency is 2.60 eV for the majority spin and 0.00 eV for the minority spin, which add in squares. In these sums the two spins have 0.06 and 0.00 states per eV and atom. With one relaxation time, the current's spin polarisation is 100%, in favour of the majority spin.", "A plasma frequency under 0.2 eV may be mostly the k-mesh's noise.", "Its free electrons move almost only along one direction. Such a metal often opens a gap by a Peierls distortion, which needs a larger cell or less symmetry than the relaxation allows.", "The remaining notes are on the crystal's structure and ground state.", "The crystal's relaxation began in space group C2/m with 11 atoms in the primitive cell, and didn't keep that symmetry.", "The lowest calculated mixture of competing phases rests on the fitted energy of W, with which that metal's compounds are usually off by 0.1 eV for each of its atoms, and seldom by over 0.3. Alloys and other metal-rich compounds of W are left out in r²SCAN+U, and one of them might lower the mixture.", "A U works against bonds between atoms of Mo or W, and favours moments in their place. In this crystal, atoms of Mo or W have moments, and their polyhedra share edges or faces. Not all such neighbours really bond. But if these do, their moments, their couplings and the gap may be false, and a form with shorter bonds may be more stable. An oxide may also seem much more stable than it is: of 36 with such moments, the U lowered the energy above the hull in 28, and by over 100 meV per atom in 11.", "The crystal comes out as a metal with its U, which suits insulators: a U favours moments, and an order of charges or orbitals that would open a gap can be missed."]}, "run_times": {"this_property": ["r²SCAN+U single point with band energies, 5 runs (11 atoms, 540 k-points, spin-polarised): from 60 s (bands at 320 k-points) to 94 s (bands at 1,009 k-points) on 16 vCPUs (Intel Xeon), summing to 6.3 min.", "BoltzTraP2, band interpolation and Boltzmann transport, 3 runs (11 atoms, 3 bands): from 4 s (148 irreducible k-points) to 7 s (1,009 irreducible k-points) on 4 vCPUs (AMD EPYC), summing to 15 s.", "Together these used 1.7 vCPU-hours."]}}